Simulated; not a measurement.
{"formula": "Ba7H12At2", "space_group": "P-6", "property": "electric field gradients and quadrupole couplings", "method": {"name": "r²SCAN", "program": "dft", "known_error": "In our tests on 74 crystals, 83 quadrupole couplings of various elements lay typically 10% from the measured ones, and within 25% four times in five, though small ones can be far off."}, "notes": ["The gradients are for atoms at rest. Vzz is the tensor's principal value of largest size. A coupling is the size of eQVzz/h, for the isotope's tabulated quadrupole moment Q (Stone, IAEA, INDC(NDS)-0833, 2021). A site's number counts its element's sites in the structure's order.", "Spin–orbit coupling is left out, which can move the gradients at and beside At. In our tests it moved some heavy elements' by next to nothing, and Bi's in Bi₂Se₃ by over half.", "We haven't compared a gradient at At1 and At2 with measurement, so the known error doesn't cover it.", "Our tests had no ²H.", "The remaining notes are on the crystal's structure and ground state.", "Nearly all the compounds of At from which the hull is built are copies of like elements' compounds, so a missing competing phase is likelier than usual.", "Spin–orbit coupling, left out unless a result names it, is strong in At. In our r²SCAN tests it raised four astatides' formation energies by 0.2 eV per At atom, lowered KAtF₄'s by as much, and narrowed the astatides' gaps by up to 0.9 eV.", "The gap in r²SCAN is typically 20 to 30% too narrow, by our tests.", "With spin–orbit coupling a gap in r²SCAN is usually too narrow, so it needn't be nearer the real one than the gap without."], "caution": "Some of these results are doubtful; see the notes after them.", "values": {"sites": {"Ba1": {"Vzz_1e21_V_per_m2": 2.58, "asymmetry": 0.0, "Vzz_axis": "along c", "isotope": "137Ba", "quadrupole_coupling_size_MHz": 14.7, "highest_NQR_line_MHz": 7.36}, "Ba2": {"Vzz_1e21_V_per_m2": 3.2, "asymmetry": 0.18, "Vzz_axis": "at right angles to c (towards a neighbouring H)", "isotope": "137Ba", "quadrupole_coupling_size_MHz": 18.3, "highest_NQR_line_MHz": 9.18}, "Ba3": {"Vzz_1e21_V_per_m2": 5.04, "asymmetry": 0.94, "Vzz_axis": "at right angles to c", "isotope": "137Ba", "quadrupole_coupling_size_MHz": 28.8, "highest_NQR_line_MHz": 16.4}, "H1": {"Vzz_1e21_V_per_m2": 0.039, "asymmetry": 0.76, "isotope": "2H", "quadrupole_coupling_size_MHz": 0.0027, "highest_NQR_line_MHz": 0.0025}, "H2": {"Vzz_1e21_V_per_m2": -0.023, "asymmetry": 0.42, "isotope": "2H", "quadrupole_coupling_size_MHz": 0.0016, "highest_NQR_line_MHz": 0.0014}, "H3": {"Vzz_1e21_V_per_m2": 0.06, "asymmetry": 0.87, "isotope": "2H", "quadrupole_coupling_size_MHz": 0.0042, "highest_NQR_line_MHz": 0.004}, "H4": {"Vzz_1e21_V_per_m2": 0.022, "asymmetry": 0.59, "isotope": "2H", "quadrupole_coupling_size_MHz": 0.0015, "highest_NQR_line_MHz": 0.0014}, "At1": {"Vzz_1e21_V_per_m2": -6.49, "asymmetry": 0.0}, "At2": {"Vzz_1e21_V_per_m2": -3.68, "asymmetry": 0.0}}}, "structure": {"cell": {"a": 10.856, "c": 4.454}, "sites": [["Ba", "1a", 0, 0, 0], ["Ba", "3j", 0.3987, 0.0847, 0], ["Ba", "3k", 0.095, 0.7142, 0.5], ["H", "3j", 0.1299, 0.2718, 0], ["H", "3j", 0.4228, 0.3559, 0], ["H", "3k", 0.0546, 0.4415, 0.5], ["H", "3k", 0.208, 0.0929, 0.5], ["At", "1c", "1/3", "2/3", 0], ["At", "1f", "2/3", "1/3", 0.5]], "relaxed_in": "r²SCAN", "starting_structure": "a guess, made by putting other elements into another crystal's structure, with its cell estimated from like compounds, by learned potentials and a fit to DFT's volumes"}, "ground_state": {"method": "r²SCAN", "program": "dft", "energy_above_hull_meV_per_atom": 11, "magnetic_order": "none"}, "notes_on_the_results": {"notes": ["Where the asymmetry is near 1, Vzz's sign and axis say little."]}, "run_times": {"this_property": ["r²SCAN single point with electric field gradients (21 atoms, 144 k-points): 18 s on 16 vCPUs (Intel Xeon)."]}}